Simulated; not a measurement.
{"formula": "Tl2Mn3S6", "space_group": "C2/m", "property": "magnetic ground state among collinear orders", "method": {"name": "r²SCAN", "program": "dft", "known_error": "On metals of V to Ni other than oxides and halides in our tests, it told rightly whether a magnet has a net moment or is an antiferromagnet in 82 of 96, made strong magnets' net moments 14% too large on average, and gave moments to 13 of 22 that have no magnetic order. Its competing phases and elements may have used any of our builds. Put on one zero, their energies agreed within 0.13 meV per atom in nine of ten, but about one magnetic run in fifty ended in another state."}, "notes": ["The moments are spins alone, and a site's is that within a sphere whose radius is about 0.4 of its atom's shortest bond.", "A label such as Mn1 counts that element's sites, in the structure's order.", "The values with spin–orbit coupling rest on a further run, with no atom moved and the spins started along c. All the others leave it out.", "The polarisation is averaged over about 0.1 eV.", "Without a U, r²SCAN can turn an insulating sulfide or selenide with moments into a metal, as r²SCAN did GaV₄S₈ in our tests, though most such metals had no gap in HSE06 either.", "r²SCAN can give a metal moments that are too large, or that the real one lacks, and can choose the wrong order."], "caution": "Some of these results are doubtful; see the notes after them.", "values": {"magnetic_order": "ferromagnetic", "kind_of_order_is_decided_in_this_method": true, "net_moment_μB_per_formula_unit": 11.0, "magnetisation_T": 0.53, "site_moments_μB": {"Mn1": 3.58, "Mn2": 3.62, "S1": -0.12, "S2": -0.1}, "spin_polarisation_at_fermi_level_percent": 100, "whole_band_gap_of_the_insulating_spin_eV": 1.08, "with_spin_orbit": {"sizes_of_spin_moments_μB": {"Mn": 3.6}, "net_spin_moment_μB_per_formula_unit": 10.98}, "without_it_on_the_same_k_points": {"sizes_of_spin_moments_μB": {"Mn": 3.61}, "net_spin_moment_μB_per_formula_unit": 11.0}, "list_of_orders": [{"order": "parallel spins", "energy_meV_per_magnetic_atom": 0}, {"order": "spins opposed in none of the Mn1–Mn2 pairs at 3.51 Å, all of the Mn2–Mn2 pairs at 3.51 Å and all at 7.67 Å", "energy_meV_per_magnetic_atom": 46}, {"order": "spins opposed in all of the Mn1–Mn2 pairs at 3.51 Å, all of the Mn2–Mn2 pairs at 3.51 Å and none at 7.67 Å", "energy_meV_per_magnetic_atom": 64}]}, "structure": {"cell": {"a": 6.109, "b": 10.599, "c": 7.689, "beta": 105.54}, "sites": [["Tl", "4g", 0, 0.1661, 0], ["Mn", "2c", 0, 0, 0.5], ["Mn", "4h", 0, 0.3311, 0.5], ["S", "4i", 0.2741, 0, 0.3254], ["S", "8j", 0.2274, 0.1659, 0.6791]], "relaxed_in": "r²SCAN", "starting_structure": "a calculated one from the Alexandria database"}, "ground_state": {"method": "r²SCAN", "program": "dft", "energy_above_hull_meV_per_atom": 4}, "notes_on_the_results": {"notes": ["By their coarse meshes of k-points, the list's energies can be several meV off.", "This is the lowest state found from 13 collinear starts. The list's distances and energies, per Mn, are from rougher runs with fewer k-points, on the structure relaxed from parallel spins. With the two compared states relaxed and with the full k-points, the best other state (spins opposed in all of the Mn1–Mn2 pairs at 3.51 Å, half of Mn2–Mn2 at 3.51 Å and half at 7.67 Å) lies 25 meV per Mn higher. The list leaves out further states, from +66 up.", "The best other state, which lay at +79 meV per Mn in the rougher runs, has relaxed into a structure that differs from the ground state's by a strain of up to 2.5% and shifts of up to 0.12 Å. A start with parallel spins that is relaxed from there reaches no clearly lower form.", "It is a half-metal, with its gap in the minority spin."]}}